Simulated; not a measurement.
{"formula": "FrCmTe2", "space_group": "R-3m", "property": "electric field gradients and quadrupole couplings", "method": {"name": "r²SCAN+rVV10", "program": "dft", "known_error": "In our tests on 74 crystals, none a known magnet or with a U, 83 quadrupole couplings lay typically 10% from the measured ones, but small ones can be far off, and in four salts with nearly degenerate d orbitals Fe's Mössbauer splittings were mostly 1.6 to 3 times too large."}, "notes": ["The gradients are for atoms at rest. Vzz is the tensor's principal value of largest size.", "Spin–orbit coupling is left out, which can move the gradients at and beside Cm and Te. In our tests it moved some heavy elements' by next to nothing, and Bi's in Bi₂Se₃ by over half.", "We haven't compared a gradient at Fr with measurement, so the known error doesn't cover it.", "The gradients are those of the magnetic state, whose order, uneven filling of the orbitals or slight distortion can give a site a gradient or an asymmetry that the structure's symmetry forbids. Where it makes a site's atoms differ, the largest is given.", "The remaining notes are on the crystal's structure and ground state.", "Nearly all the compounds of Cm and Fr from which the hull is built are copies of like elements' compounds, so a missing competing phase is likelier than usual.", "The gap in r²SCAN+rVV10 is typically 20 to 30% too narrow, by our tests.", "With spin–orbit coupling a gap in r²SCAN+rVV10 is usually too narrow, so it needn't be nearer the real one than the gap without.", "r²SCAN+rVV10 can choose the wrong magnetic order, or give one to a crystal that really has none."], "structure": {"cell": {"a": 4.585, "c": 27.121}, "sites": [["Fr", "3a", 0, 0, 0], ["Cm", "3b", 0, 0, 0.5], ["Te", "6c", 0, 0, 0.23]], "relaxed_in": "r²SCAN+rVV10", "starting_structure": "a guess, made by putting other elements into another crystal's structure, with its cell estimated from like compounds, by learned potentials and a fit to DFT's volumes"}, "values": {"sites": {"Fr": {"Vzz_1e21_V_per_m2": -26.6, "asymmetry": 0.0, "Vzz_axis": "along c"}, "Cm": {"Vzz_1e21_V_per_m2": null}, "Te": {"Vzz_1e21_V_per_m2": -0.26, "asymmetry": 0.27}}}, "ground_state": {"method": "r²SCAN+rVV10", "program": "dft", "energy_above_hull_meV_per_atom": 0, "magnetic_order": "antiferromagnetic"}, "notes_on_the_results": {"notes": ["In 10²¹ V/m², Vzz comes out as +3.52 (asymmetry 0.15) at Cm. That isn't given as a value, since the f shell may be partly filled, and this calculation can't be relied on for which of its orbitals are filled."]}, "run_times": {"this_property": ["r²SCAN+rVV10 single point with electric field gradients (8 atoms, 128 k-points, spin-polarised): 54 s on 16 vCPUs (Intel Xeon)."]}}